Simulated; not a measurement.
{"formula": "Ba6Sb2AsI3", "space_group": "C2/m", "property": "Mössbauer parameters", "of": {"nucleus": "121Sb"}, "method": {"name": "r²SCAN+rVV10", "program": "dft", "known_error": "In our tests its isomer shifts missed 16 measured ones by 0.5 mm/s on average, and its quadrupole couplings missed 83 measured ones of various elements, three of them Sb's, by 10% in the median."}, "notes": ["The parameters are for atoms at rest. Velocities are for the γ ray of 37.13 keV. The coupling is eQVzz, for the ground level's tabulated quadrupole moment Q of −543 mb (Stone, IAEA, INDC(NDS)-0833, 2021).", "The isomer shift is against InSb, from the density at the nucleus by a straight line that is fitted to the measured shifts of 16 sites. In our tests that line put InSb itself at +0.47 mm/s, and not at zero. How well it ranks similar crystals hasn't been tested.", "Spin–orbit coupling is left out, which can move the gradients at and beside Sb and I. In our tests it moved some heavy elements' by next to nothing, and Bi's in Bi₂Se₃ by over half.", "The remaining notes are on the crystal's structure and ground state.", "The gap in r²SCAN+rVV10 is typically 20 to 30% too narrow, by our tests."], "structure": {"cell": {"a": 8.61, "b": 14.912, "c": 8.695, "beta": 109.29}, "sites": [["Ba", "4i", 0.2499, 0, 0.7861], ["Ba", "8j", 0.2321, 0.1607, 0.214], ["Sb", "4g", 0, 0.3334, 0], ["As", "2a", 0, 0, 0], ["I", "2d", 0, 0.5, 0.5], ["I", "4h", 0, 0.1688, 0.5]], "relaxed_in": "r²SCAN+rVV10", "starting_structure": "a calculated one from the Alexandria database"}, "values": {"sites": {"Sb": {"isomer_shift_mm_per_s": 1.17, "quadrupole_coupling_mm_per_s": -2.08, "Vzz_1e21_V_per_m2": 4.74, "asymmetry": 0, "Vzz_axis": "at 59° to its shortest bond (to Ba)"}}}, "ground_state": {"method": "r²SCAN+rVV10", "program": "dft", "energy_above_hull_meV_per_atom": 3, "magnetic_order": "none"}, "notes_on_the_results": {"notes": ["By Löwdin's projections, Sb's valence shell holds 1.52 s and 4.06 p electrons, of which the p orbital along the axis of Vzz holds 1.37 electrons, and the two across it 1.35 each on average. These counts move charge from anions to cations, so they compare only between sites with like neighbours, and to about 0.03 electron. In our tests an imbalance of under 0.2 electron followed the gradient poorly. In a few test crystals an s electron was worth about −19 mm/s of shift, and a p electron +1."]}, "run_times": {"this_property": ["r²SCAN+rVV10 single point with electric field gradients (12 atoms, 84 k-points): 16 s on 16 vCPUs (Intel Xeon).", "r²SCAN+rVV10 single point (12 atoms, 84 k-points): 14 s on 16 vCPUs (AMD EPYC).", "Together these used 8.0 vCPU-minutes."]}}